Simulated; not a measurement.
{"formula": "Rb2PrCl5", "space_group": "Pnma", "property": "lattice thermal conductivity", "of": {"temperature_K": 600}, "method": {"name": "the phonons' Boltzmann equation with three-phonon, four-phonon and isotope scattering, and wave-like tunnelling between branches, on forces from r²SCAN+rVV10", "program": "Our DFT code, phono3py 4.13 and FourPhonon 1.3, with our own scripts for the force constants", "known_error": "In our tests near 300 K, some in PBEsol, crystals that were too anharmonic for this method or had imaginary modes came out at 0.3 to 4 times the measured value."}, "notes": ["The crystal is taken as perfectly ordered, and any mixing of its elements on one kind of site, as in a solid solution, would usually lower the conductivity, and greatly if their masses differ widely.", "An element's sites are numbered in the order in which the structure lists them.", "Wavevectors q are in the reciprocal axes of the conventional cell.", "Our tests of these vibrations against measurement had no crystal with a partly filled 4f shell in the core.", "The remaining notes are on the crystal's structure and ground state.", "Pr is calculated as trivalent, with its 4f electrons held in the core, so their moment and levels are left out. Its PAW file is pslibrary's, regenerated with an added f projector that was set by agreement with VASP.", "The gap in r²SCAN+rVV10 is usually too narrow, but the 4f levels that are left out, above all Pr's and Tb's, can really lie inside a wide gap, and make the real one narrower still."], "caution": "Some of these results are doubtful; see the notes after them.", "values": {"conductivity_W_per_m_K": null}, "structure": {"cell": {"a": 12.927, "b": 8.947, "c": 8.111}, "sites": [["Rb", "8d", 0.1705, 0.0076, 0.0613], ["Pr", "4c", 0.0065, 0.25, 0.5749], ["Cl", "4c", 0.0081, 0.25, 0.9198], ["Cl", "4c", 0.183, 0.25, 0.3796], ["Cl", "4c", 0.2962, 0.25, 0.8438], ["Cl", "8d", 0.0723, 0.5438, 0.6686]], "relaxed_in": "r²SCAN+rVV10", "starting_structure": "a calculated one from the Materials Project"}, "ground_state": {"method": "r²SCAN+rVV10", "program": "our DFT code", "energy_above_hull_meV_per_atom": 0, "magnetic_order_without_4f_moments": "none"}, "notes_on_the_results": {"notes": ["The conductivity isn't settled, since in displacements as large as thermal motion's at 600 K the cubic forces are 36.1% of the harmonic ones, and we trust force constants of the lattice at rest only up to 30%. The fitted force constants give no imaginary phonon.", "Its phonons' widths are on average 10.8% of their frequencies, where we trust this perturbation theory only up to 8%. Without four-phonon scattering, whose calculated rates are unsure once they are so high, the mean width would be 6.9%. The solution itself came to 0.45 W/(m K), as a mean over directions. That and the figures below may be far off, and count as no values. In our tests, crystals that were too anharmonic mostly came out at 0.4 to 0.9 times their measured conductivities, but CuI at 4 times. The force constants were fitted to the forces in 46 randomly displaced supercells, with Born charges found by perturbation theory in our DFT code with r²SCAN.", "By direction, the solution came to 0.37 W/(m K) along a, 0.59 along b and 0.39 along c.", "The heat capacity is 1.40 MJ/(m³ K). In displacements as large as classical thermal motion's, the cubic forces are 36% of the harmonic ones. The strongest bonds set that figure, which says little of a loosely held atom. Over all the modes, most of which carry little heat, the phonons' widths are on average 10.8% of their frequencies, and would be 6.9% without four-phonon scattering. Four-phonon collisions make 23% of the scattering of those that carry the heat.", "Half of the heat is carried by phonons below 29 cm⁻¹, and nine tenths below 80, in a spectrum that reaches 255. Half is carried by free paths of over 5.1 nm, in modes that hold 0.75% of the heat capacity. Half is carried by phonons that are faster than 1.6 km/s, and half by those that live longer than 2.9 ps. These medians follow whichever modes still carry the heat, so more scattering can raise them.", "By frequency, in steps of 20 cm⁻¹ from zero, the shares of the heat are 31, 41, 12, 6, 3 and 2%, with 5% above 120. By branch, counted from the lowest at each wavevector, the first 6 carry 26, 20, 21, 5, 4 and 3%, and the other 90 together 22%.", "These are the 8 modes with the largest shares of the heat on this mesh of 175 wavevectors, each with its number of equivalent wavevectors, its frequency, speed and lifetime, and their joint share: branch 3 at q = (0, 1/5, 0), ×2, 27 cm⁻¹, 3.5 km/s, 6.5 ps, 4.0%; branch 3 at q = (0, 0, 1/7), ×2, 18 cm⁻¹, 3.0 km/s, 9.1 ps, 3.2%; branch 3 at q = (1/5, 0, 1/7), ×4, 22 cm⁻¹, 2.7 km/s, 6.1 ps, 2.8%; branch 1 at q = (1/5, 1/5, 1/7), ×8, 17 cm⁻¹, 1.5 km/s, 9.1 ps, 2.7%; branch 3 at q = (1/5, 0, 0), ×2, 15 cm⁻¹, 2.8 km/s, 11 ps, 2.6%; branch 3 at q = (1/5, 1/5, 0), ×4, 32 cm⁻¹, 3.3 km/s, 3.0 ps, 2.6%; branch 1 at q = (1/5, 0, 0), ×2, 8 cm⁻¹, 1.5 km/s, 34 ps, 2.5%; branch 1 at q = (0, 1/5, 1/7), ×4, 17 cm⁻¹, 1.8 km/s, 9.5 ps, 2.3%. The modes nearest Γ also stand for the longer waves that the mesh misses, so their shares, and those of the lowest frequencies, depend on the mesh. The four-phonon rates are sampled at random, so the lifetime and share of a mode that is scattered mostly that way can be far off.", "It would be 16% higher without four-phonon scattering, the same with one isotope of each element, and the same by relaxation times. Tunnelling between modes gives 49% of it, or 0.22 W/(m K), which is left out of the shares of the heat above. Our own correction for the longest sound waves, which phono3py's mesh samples poorly, gives 8% of the conductivity. In grains of 100 nm, whose walls scatter every phonon, it is 0.43 W/(m K), or 96% as much. That includes 0.22 W/(m K) of tunnelling, which was calculated again with the walls' scattering added to the modes' widths. Of the heat in those grains, tunnelling aside, half is carried below 31 cm⁻¹ and nine tenths below 86, and the lowest three branches carry 64%. With tunnelling, the conductivity within such a grain is 0.35 W/(m K) along a, 0.56 along b and 0.37 along c. Tunnelling isn't calculated again for the mean values without four-phonon scattering and with one isotope of each element, but is held at 0.22 W/(m K).", "By the fitted force constants, the lowest optical mode at Γ is 36 cm⁻¹, with 68% of its kinetic energy on Rb and 31% on Cl (16% on Cl2 and 10% on Cl4); and the lowest mode of the waves that double the cell, at q = (1/2, 0, 0), is 19 cm⁻¹, moving the atoms mostly along c, with 38% of its kinetic energy on Rb, 34% on Cl (15% on Cl4) and 27% on Pr. Under 40 cm⁻¹ the fit can be off by tens of cm⁻¹, and can hide a weak instability. A mode can be low because its atoms are heavy, so these shares needn't show which atom is held most loosely.", "At 600 K its phonons are strongly damped. Heat then also shifts their frequencies, which is left out, and can change the value by a third or more. The 4f levels of Pr, which scatter phonons and hold heat in a real crystal, are left out.", "A separate calculation of its harmonic spectrum, by frozen waves, found no imaginary mode at its own wavevectors."]}, "run_times": {"this_property": ["Drawing of randomly displaced supercells: 2 s on 4 vCPUs (AMD EPYC).", "Our DFT code, r²SCAN+rVV10 single point, 50 runs: from 7 s (96 atoms, 1 k-point) to 49 s (160 atoms, 2 k-points) on 16 vCPUs (AMD EPYC), summing to 19 min.", "Our DFT code, r²SCAN DFPT permittivity and Born charges with their ground state (32 atoms, 12 k-points, 48-point k-mesh for the field's response in a reduced basis): 6.1 min on 16 vCPUs (AMD EPYC).", "phono3py and FourPhonon, phonon Boltzmann transport with three-phonon scattering and randomly sampled four-phonon processes, after a fit of force constants to given forces (32 atoms, 175 three-phonon q-points): 7.3 min on 16 vCPUs (Intel Xeon).", "Together these used 8.8 vCPU-hours."]}}